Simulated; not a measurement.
{"formula": "As2O5", "space_group": "P2_12_12_1", "property": "dielectric response", "method": {"name": "r²SCAN perturbation theory, at 0 K", "program": "dft", "known_error": "In our tests against measurements, in r²SCAN, electronic permittivities of main-group and closed-shell compounds were typically 4% too high (65 crystals), and static ones under 20 were 4% off (85, mostly measured at room temperature)."}, "notes": ["The indices and the reflectance, at normal incidence, hold well below the gap and above the vibrations, and the polarisability is by Clausius and Mossotti's relation. A single permittivity is a mean over directions, and the single index and the reflectance follow from the mean electronic permittivity. The principal indices are listed lowest first, and the birefringence is their spread.", "Tensors have x along a and y in the plane of a and b, and a Born tensor is that of the atom at its site's listed position, with a row for each direction of the field. An element's sites are numbered in the structure's order.", "The listed frequencies are harmonic, at Γ and transverse, with each degenerate set given once. Stability away from Γ wasn't calculated.", "The static permittivity is for a cell that keeps its shape, so it leaves out any part from a piezoelectric strain.", "The remaining notes are on the crystal's structure and ground state.", "The gap in r²SCAN is typically 20 to 30% too narrow, by our tests."], "values": {"static_permittivity": 8.92, "electronic_permittivity": 3.38, "ionic_permittivity": 5.54, "refractive_index": 1.84, "principal_refractive_indices": [1.82, 1.822, 1.87], "birefringence": 0.05, "reflectance_below_the_gap": 0.087, "electronic_polarisability_Å3_per_formula_unit": 9.04, "static_permittivity_tensor": [[10.5, 0, 0], [0, 7.85, 0], [0, 0, 8.36]], "electronic_permittivity_tensor": [[3.5, 0, 0], [0, 3.31, 0], [0, 0, 3.32]], "born_charges_e": [{"site": "As1", "mean": 3.95, "tensor": [[3.97, -0.03, -0.16], [0.42, 3.93, 1.17], [0, 1.19, 3.96]]}, {"site": "As2", "mean": 4.98, "tensor": [[5.5, -0.59, 0.15], [1.05, 4.62, 0.35], [-0.5, 0.32, 4.81]]}, {"site": "O1", "mean": -1.77, "tensor": [[-1.37, 0.18, 0.61], [0.24, -1.3, -0.48], [0.55, -0.56, -2.63]]}, {"site": "O2", "mean": -1.78, "tensor": [[-2.25, -0.49, 0.59], [-0.43, -1.54, 0.24], [0.57, 0.25, -1.55]]}, {"site": "O3", "mean": -1.82, "tensor": [[-2.27, 0.73, -0.79], [0.73, -1.56, 0.66], [-0.78, 0.69, -1.61]]}, {"site": "O4", "mean": -1.81, "tensor": [[-2.19, 0.67, -0.73], [0.67, -1.63, 0.74], [-0.83, 0.72, -1.61]]}, {"site": "O5", "mean": -1.75, "tensor": [[-1.38, -0.55, -0.21], [-0.62, -2.5, -0.53], [-0.29, -0.5, -1.36]]}], "infrared_active_frequencies_cm-1": [66, 131, 147, 155, 161, 177, 190, 207, 217, 219, 234, 238, 243, 264, 271, 279, 283, 288, 301, 310, 316, 322, 342, 347, 355, 371, 377, 387, 404, 417, 432, 440, 440, 450, 460, 476, 492, 519, 525, 558, 558, 562, 572, 577, 620, 693, 753, 754, 782, 789, 801, 837, 839, 863, 881, 888, 895, 943, 945, 967], "permittivity_that_each_adds": [0.01, 0.01, 0.07, 0.01, 0.01, 0.09, 0.06, 0.17, 0.11, 0.01, 0.0, 0.09, 0.04, 0.05, 0.12, 0.25, 1.51, 0.2, 0.47, 0.01, 0.24, 0.2, 0.0, 0.07, 0.04, 0.01, 0.02, 0.0, 0.0, 0.0, 0.02, 0.08, 0.01, 0.16, 0.14, 0.01, 0.01, 0.03, 0.03, 0.08, 0.0, 0.01, 0.12, 0.11, 0.03, 0.0, 0.0, 0.0, 0.24, 0.27, 0.23, 0.0, 0.0, 0.0, 0.07, 0.0, 0.0, 0.01, 0.0, 0.0], "other_optical_frequencies_cm-1": [37, 63, 120, 208, 226, 237, 258, 298, 338, 360, 371, 427, 455, 481, 558, 569, 700, 772, 816, 849, 932], "highest_polar_longitudinal_frequency_cm-1": 968}, "structure": {"cell": {"a": 4.643, "b": 8.49, "c": 8.692}, "sites": [["As", "4a", 0.1156, 0.0326, 0.284], ["As", "4a", 0.1221, 0.6528, 0.902], ["O", "4a", 0.0492, 0.0049, 0.4748], ["O", "4a", 0.0965, 0.3161, 0.5408], ["O", "4a", 0.1392, 0.1088, 0.7538], ["O", "4a", 0.1755, 0.52, 0.3306], ["O", "4a", 0.2109, 0.2233, 0.2525]], "relaxed_in": "r²SCAN", "starting_structure": "a measured one from the Crystallography Open Database"}, "ground_state": {"method": "r²SCAN", "program": "dft", "energy_above_hull_meV_per_atom": 0, "magnetic_order": "none"}, "notes_on_the_results": {"notes": ["Of the 5.54 that the ions add to the mean permittivity, 1.51 comes from the vibration at 283 cm⁻¹ (kinetic energy 61% O and 39% As) and 0.47 from that at 301 cm⁻¹ (80% O and 20% As). The lowest vibration that adds 0.1 or more is at 207 cm⁻¹ (61% As and 39% O), and adds 0.17. The polar vibrations' mean frequency, weighted by what each adds and taken over inverse squares, is 311 cm⁻¹. That leaves out those under 155 cm⁻¹, which together add only 0.09.", "The lowest optical vibration's kinetic energy is 61% O and 39% As, and the highest one's 86% O and 14% As."]}, "run_times": {"this_property": ["r²SCAN DFPT Γ-point phonons, permittivity and Born charges with their ground state (28 atoms, 54 k-points, further k-points of its own for the field's response): 2.8 min on 16 vCPUs (AMD EPYC)."]}}